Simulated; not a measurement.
{"formula": "RbKAuP", "space_group": "P2_1/m", "property": "effective masses", "method": {"name": "r²SCAN+rVV10 without spin–orbit coupling or phonons, as the bare bands' conductivity masses, averaged over each edge's carriers at 300 K", "program": "The DFT code and BoltzTraP2 26.3.1", "known_error": "In our tests against HSE06 with spin–orbit coupling, r²SCAN's mean masses were 8% off for the electrons of 12 semiconductors and 13% off for the holes of nine, which were mostly too light."}, "notes": ["A carrier's mass is the harmonic mean over directions.", "The distance to the next band is the least at one k-point, among the states within 0.1 eV of the edge.", "Spin–orbit coupling on its heavy atoms can change the masses markedly."], "caution": "The crystal's structure or ground state is in some doubt; see the notes after the results.", "structure": {"cell": {"a": 6.118, "b": 6.178, "c": 6.346, "beta": 106.31}, "sites": [["Rb", "2e", 0.4625, 0.25, 0.8223], ["K", "2e", 0.8116, 0.25, 0.4883], ["Au", "2a", 0, 0, 0], ["P", "2e", 0.2319, 0.25, 0.2579]], "relaxed_in": "r²SCAN+rVV10", "starting_structure": "a calculated one from the Open Quantum Materials Database"}, "values": {"electron_mass_mₑ": 0.32, "electron_masses_by_direction_mₑ": {"along b": 0.16, "at 18° from a": 0.6, "at 18° from the normal to the ab plane": 0.74}, "electron_density_of_states_mass_mₑ": 0.39, "effective_density_of_conduction_states_at_300_K_per_cm3": 6.2e+18, "conduction_bottom_at": "Γ", "distance_to_the_next_conduction_band_eV": 0.79, "hole_mass_mₑ": 2.6, "hole_masses_by_direction_mₑ": {"at 13° from the normal to the bc plane": 2.0, "along b": 2.6, "at 13° from c": 3.7}, "hole_density_of_states_mass_mₑ": 2.3, "effective_density_of_valence_states_at_300_K_per_cm3": 9e+19, "valence_top_at": "Γ", "distance_to_the_next_valence_band_eV": 0.7}, "ground_state": {"method": "r²SCAN+rVV10", "program": "dft", "energy_above_hull_meV_per_atom": 3, "magnetic_order": "none"}, "notes_on_the_results": {"notes": ["The remaining notes are on the crystal's structure and ground state.", "At its size, the gap in r²SCAN+rVV10 is typically 20 to 40% too narrow, by our tests, and can be under half the real one."]}, "run_times": {"this_property": ["r²SCAN+rVV10 single point with band energies, 5 runs (8 atoms, 36 k-points): from 9 s (bands at 75 k-points) to 18 s (bands at 298 k-points) on 16 vCPUs (Intel Xeon), summing to 67 s.", "r²SCAN+rVV10 single point with band energies (8 atoms, 36 k-points, bands at 5 k-points): 11 s on 4 vCPUs (Intel Xeon).", "BoltzTraP2, band interpolation and Boltzmann transport (8 atoms, 3 bands, 603 irreducible k-points): 33 s on 4 vCPUs (Intel Xeon).", "Together these used 21 vCPU-minutes."]}}